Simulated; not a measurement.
{"material": "amorphous SiO₂/largely crystalline HfO₂ with an oxide layer of 75% Tc and 25% B", "family": "dipole layers between amorphous silica and largely crystalline hafnia", "design": {"dopant": "B", "codopant": "Tc", "share": 75}, "added_cations_1e14_per_cm2": {"B": 1.81, "Tc": 5.44}, "method": "Learned potentials made this structure. NEP89 quenched the two films, and PET-MAD relaxed them, and then, with every mass set to 25 u, melted the middle of the stack at 5000 K, held it at 3200 K for 4.5 ps, cooled it to 1400 K in 9 ps and then to 100 K, and relaxed it. r²SCAN at 500 eV (PAW, Γ point, dipole correction) then relaxed it for up to 12 steps, towards 0.12 eV/Å. Atoms tagged 0 stayed where the potentials put them, and those tagged 2 moved as one body. The undoped stacks' and crystalline oxides' values were calculated beforehand in the DFT code, with the same PAW files. A threshold shift is the vacuum step of a blank, which is the same stack with a layer of HfO₂, less this stack's. In trials with Tc alone, no chain of bonds joined the silica to the hafnia in 8 of 11 cells. The shift of such a cell is that of two separate faces with the oxide between them, and not of a bonded gate stack.", "check_against_measurements": "This method missed its check: for six elements, differences between mean shifts were 0.32 V off, where 0.25 was allowed and predicting no change gives 0.44. That supports a large change's direction, and not its size. The other quantities are unchecked. No measured shift was compared for B. No measured shift was compared for Tc.", "limits": "There is no silicon channel, gate metal or fixed charge, and the layer was put at the interface by hand. The potentials have no explicit long-range electrostatics. PET-MAD's energies favour large dipoles more than r²SCAN's do, so it probably exaggerates differences between layers. The slab's free faces can set its gap. The melt's height is fixed by an assumed volume for each oxide, which the added thickness mostly repeats.", "note": "This is one small glass. Its step scatters from glass to glass by 0.6 to 1.2 V, depending on the layer, so only the mean of many is a prediction. A state's shares are as the DFT code divides it among the atoms, and another division would give other shares.", "zero_of_the_shifts": "The blank only adds HfO₂ to HfO₂, which should shift nothing, yet its vacuum step lies 0.26 ± 0.05 V from that of the stack with no layer, for an unknown cause. So the zero of these shifts is unsure by about that much, and those from the blank were mostly more negative than the measured ones.", "r2SCAN": {"vacuum_step_hafnia_less_silica_eV": -0.682, "slab_gap_eV": 1.297, "highest_filled_state_shares": {"Si": 0.0, "O": 0.95, "Hf": 0.04, "Tc": 0.0, "B": 0.0}, "lowest_empty_state_shares": {"Si": 0.0, "O": 0.49, "Hf": 0.04, "Tc": 0.47, "B": 0.0}, "threshold_shift_V": -1.235, "largest_force_left_eV_per_angstrom": 0.281, "dopants": {"B": {"effective_coordination_number": 2.49, "oxygen_bond_angstrom": 1.308, "share_of_its_oxygens_on_Si": 0.4, "share_of_its_oxygens_on_Hf": 0.6}, "Tc": {"effective_coordination_number": 3.9, "oxygen_bond_angstrom": 1.715, "share_of_its_oxygens_on_Si": 0.0, "share_of_its_oxygens_on_Hf": 0.5}}, "Si_O_Si_bridges": 47, "oxygens_on_one_Si": 2, "O_O_bonds": 0}, "structure_from_the_learned_potentials": {"cell_angstrom": [10.5, 10.5, 31.0], "elements": "Si Si O O Si O Si O O O O O Si O O O Si O O O O Si O O Si O O O O O Si O O O O O O Si O O Si O O O Si O O O O O O Si O Si O O O Si O Si Si O Si Si Si Si Si O Si O Si O O O O Hf O Hf O O Hf O O Hf Hf Hf O Hf Hf O Hf O O O O O O O O Hf Hf O O O Hf Hf O Hf O O O O O Hf O O Hf Hf O O O Hf O O O O O Hf O O O Hf Hf O O O O Hf Hf Hf O O O O O Tc O O O O O Tc O O O O O Tc B B O O O Tc Tc O O O O O O O O O O Tc", "tags": "11101100101010010100111100111001100011101110011100100000011110100000011022212222111112112111122221212221221222112112221111211121112221221121212111111111111111111111111111111111", "positions_angstrom": [[9.88, 7.32, 11.355], [9.963, 4.468, 11.066], [9.558, 7.494, 9.768], [8.092, 8.083, 7.483], [0.197, 2.791, 8.79], [8.526, 7.523, 12.192], [3.524, 4.917, 7.508], [3.116, 3.634, 6.564], [1.811, 9.638, 9.911], [4.098, 6.416, 5.016], [4.214, 3.288, 11.154], [0.769, 2.7, 5.587], [1.42, 9.56, 11.49], [2.774, 8.664, 5.986], [2.64, 6.227, 7.149], [7.71, 1.471, 9.387], [5.498, 5.743, 5.649], [0.194, 4.183, 9.637], [1.29, 6.825, 5.061], [4.812, 10.078, 5.58], [4.21, 8.54, 10.185], [4.286, 4.733, 10.359], [0.06, 5.872, 11.656], [3.762, 0.65, 10.528], [6.309, 0.128, 5.775], [5.06, 5.32, 7.155], [4.656, 7.356, 12.842], [3.634, 6.079, 11.026], [3.382, 4.522, 9.04], [6.863, 2.955, 7.218], [2.055, 2.389, 6.544], [5.218, 2.083, 9.019], [2.623, 8.654, 12.156], [10.346, 6.828, 7.402], [1.585, 2.335, 8.102], [8.13, 5.674, 8.496], [0.94, 0.552, 12.02], [7.526, 0.728, 10.832], [6.129, 1.35, 11.416], [6.619, 6.899, 5.593], [10.273, 1.575, 11.464], [10.391, 1.611, 9.845], [6.815, 7.069, 10.449], [3.594, 10.123, 8.016], [2.75, 7.057, 5.756], [8.347, 4.749, 10.891], [5.862, 4.822, 9.932], [7.503, 9.619, 10.586], [6.418, 1.572, 5.015], [9.166, 7.465, 5.161], [8.784, 1.026, 11.806], [3.431, 10.082, 6.409], [10.021, 4.987, 5.65], [7.791, 7.989, 5.875], [2.642, 0.963, 6.045], [6.151, 4.342, 5.041], [6.517, 0.387, 7.36], [3.779, 7.649, 11.518], [0.184, 8.612, 11.793], [3.396, 9.858, 9.597], [4.82, 1.876, 10.586], [9.66, 3.036, 7.571], [7.288, 5.572, 9.935], [9.029, 7.041, 8.322], [10.364, 6.546, 5.791], [6.956, 3.012, 5.585], [6.589, 1.735, 8.245], [8.534, 3.008, 5.188], [9.867, 3.431, 5.996], [10.303, 3.142, 11.972], [7.281, 8.27, 11.464], [7.341, 9.453, 5.322], [5.872, 7.354, 25.978], [8.264, 9.103, 23.971], [3.064, 0.354, 25.926], [5.021, 3.897, 20.431], [5.542, 2.104, 24.167], [9.681, 0.35, 24.456], [5.871, 0.355, 25.979], [3.014, 9.105, 23.969], [10.145, 0.325, 16.494], [4.155, 0.408, 22.361], [8.398, 2.713, 19.917], [0.66, 7.36, 16.803], [0.624, 0.227, 20.161], [7.015, 9.103, 25.556], [4.097, 2.042, 20.169], [10.372, 3.878, 20.455], [4.43, 7.354, 24.452], [1.87, 7.596, 21.494], [3.03, 9.242, 21.824], [3.878, 9.805, 15.187], [9.53, 7.117, 22.29], [5.542, 5.603, 24.166], [3.014, 2.105, 23.969], [0.622, 0.351, 25.982], [3.014, 5.607, 23.97], [1.246, 5.181, 20.995], [8.312, 3.855, 25.93], [2.85, 1.876, 21.848], [1.767, 5.601, 25.557], [5.871, 3.855, 25.98], [0.292, 9.103, 24.169], [2.491, 3.745, 16.438], [7.016, 5.603, 25.557], [1.767, 2.102, 25.557], [1.133, 2.303, 20.72], [7.016, 2.103, 25.557], [0.622, 3.852, 25.985], [3.062, 3.854, 25.925], [1.368, 0.524, 15.29], [4.675, 9.135, 20.493], [8.263, 2.105, 23.972], [4.395, 7.943, 16.35], [0.571, 6.814, 18.598], [3.063, 7.354, 25.928], [9.679, 7.352, 24.457], [4.43, 3.855, 24.452], [5.724, 3.902, 18.49], [1.561, 0.179, 22.08], [6.475, 0.737, 19.447], [8.178, 5.544, 21.926], [0.291, 5.602, 24.17], [10.292, 8.998, 20.093], [7.728, 2.696, 17.375], [4.028, 5.543, 20.194], [0.291, 2.102, 24.172], [4.389, 0.151, 19.022], [6.724, 1.888, 21.863], [9.185, 0.614, 21.222], [0.623, 7.352, 25.982], [1.768, 9.101, 25.556], [9.679, 3.852, 24.458], [2.604, 10.2, 19.862], [8.312, 7.354, 25.931], [8.313, 0.352, 25.929], [7.084, 9.606, 21.429], [2.964, 5.849, 21.795], [4.431, 0.355, 24.454], [0.105, 7.129, 20.545], [5.542, 9.105, 24.166], [8.332, 0.038, 17.806], [8.263, 5.606, 23.972], [7.944, 5.404, 17.306], [6.776, 7.149, 22.404], [2.26, 4.865, 15.191], [9.205, 5.582, 20.191], [9.464, 3.968, 22.272], [3.156, 0.944, 17.408], [10.094, 8.9, 16.258], [3.724, 1.972, 14.782], [6.343, 4.91, 17.173], [5.352, 6.356, 17.257], [4.81, 9.167, 17.794], [0.736, 5.754, 15.52], [6.577, 4.52, 21.357], [2.443, 7.993, 16.591], [6.159, 8.21, 21.18], [10.42, 3.15, 17.284], [5.604, 8.069, 13.528], [2.163, 4.096, 13.707], [6.72, 7.485, 19.777], [10.251, 2.502, 16.216], [7.685, 1.314, 20.639], [7.328, 1.13, 16.893], [6.424, 8.815, 12.719], [5.62, 0.969, 16.878], [3.562, 5.989, 15.201], [0.066, 3.78, 18.358], [6.077, 4.188, 15.682], [4.316, 7.488, 22.273], [3.77, 3.814, 22.178], [0.393, 0.669, 18.22], [8.159, 0.87, 15.393], [5.713, 8.01, 14.859], [3.068, 0.73, 15.68]]}, "structure_after_r2SCAN": {"cell_angstrom": [10.5, 10.5, 31.0], "elements": "Si Si O O Si O Si O O O O O Si O O O Si O O O O Si O O Si O O O O O Si O O O O O O Si O O Si O O O Si O O O O O O Si O Si O O O Si O Si Si O Si Si Si Si Si O Si O Si O O O O Hf O Hf O O Hf O O Hf Hf Hf O Hf Hf O Hf O O O O O O O O Hf Hf O O O Hf Hf O Hf O O O O O Hf O O Hf Hf O O O Hf O O O O O Hf O O O Hf Hf O O O O Hf Hf Hf O O O O O Tc O O O O O Tc O O O O O Tc B B O O O Tc Tc O O O O O O O O O O Tc", "tags": "11101100101010010100111100111001100011101110011100100000011110100000011022212222111112112111122221212221221222112112221111211121112221221121212111111111111111111111111111111111", "positions_angstrom": [[9.869, 7.324, 11.349], [9.95, 4.459, 11.061], [9.544, 7.509, 9.768], [8.092, 8.083, 7.483], [0.198, 2.789, 8.786], [8.53, 7.541, 12.206], [3.524, 4.917, 7.508], [3.116, 3.634, 6.564], [1.805, 9.637, 9.907], [4.098, 6.416, 5.016], [4.211, 3.276, 11.151], [0.769, 2.7, 5.587], [1.424, 9.552, 11.486], [2.774, 8.664, 5.986], [2.64, 6.227, 7.149], [7.711, 1.469, 9.384], [5.498, 5.743, 5.649], [0.191, 4.176, 9.64], [1.29, 6.825, 5.061], [4.812, 10.078, 5.58], [4.196, 8.525, 10.151], [4.282, 4.721, 10.356], [0.029, 5.87, 11.643], [3.767, 0.635, 10.529], [6.309, 0.128, 5.775], [5.06, 5.32, 7.155], [4.731, 7.397, 12.758], [3.63, 6.061, 11.031], [3.378, 4.519, 9.038], [6.863, 2.955, 7.218], [2.055, 2.389, 6.544], [5.217, 2.078, 9.018], [2.631, 8.641, 12.14], [10.346, 6.828, 7.402], [1.585, 2.335, 8.102], [8.13, 5.674, 8.496], [0.945, 0.548, 12.014], [7.518, 0.717, 10.82], [6.13, 1.353, 11.413], [6.619, 6.899, 5.593], [10.271, 1.565, 11.451], [10.396, 1.604, 9.836], [6.817, 7.063, 10.48], [3.594, 10.123, 8.016], [2.75, 7.057, 5.756], [8.335, 4.733, 10.882], [5.856, 4.821, 9.933], [7.466, 9.609, 10.585], [6.418, 1.572, 5.015], [9.166, 7.465, 5.161], [8.79, 0.994, 11.779], [3.431, 10.082, 6.409], [10.021, 4.987, 5.65], [7.791, 7.989, 5.875], [2.642, 0.963, 6.045], [6.151, 4.342, 5.041], [6.517, 0.387, 7.36], [3.781, 7.636, 11.486], [0.192, 8.602, 11.791], [3.388, 9.854, 9.588], [4.817, 1.868, 10.581], [9.66, 3.036, 7.571], [7.28, 5.573, 9.935], [9.029, 7.041, 8.322], [10.364, 6.546, 5.791], [6.956, 3.012, 5.585], [6.589, 1.735, 8.245], [8.534, 3.008, 5.188], [9.867, 3.431, 5.996], [10.278, 3.129, 11.966], [7.271, 8.274, 11.491], [7.341, 9.453, 5.322], [5.266, 7.706, 25.822], [7.659, 9.455, 23.815], [2.459, 0.705, 25.769], [4.429, 4.312, 20.193], [4.938, 2.456, 24.011], [9.076, 0.702, 24.3], [5.266, 0.706, 25.822], [2.409, 9.457, 23.812], [9.688, 0.867, 16.416], [3.568, 0.774, 22.18], [7.788, 3.19, 19.457], [0.139, 7.906, 16.69], [0.013, 0.63, 20.1], [6.41, 9.455, 25.399], [3.531, 2.421, 19.987], [9.804, 4.284, 20.34], [3.824, 7.706, 24.295], [1.3, 7.968, 21.319], [2.44, 9.601, 21.677], [3.323, 10.279, 14.907], [8.937, 7.497, 22.136], [4.938, 5.955, 24.01], [2.408, 2.457, 23.813], [0.017, 0.702, 25.825], [2.408, 5.959, 23.813], [0.643, 5.566, 20.924], [7.707, 4.207, 25.774], [2.289, 2.27, 21.709], [1.162, 5.953, 25.4], [5.266, 4.207, 25.824], [-0.313, 9.454, 24.012], [2.185, 4.436, 16.233], [6.411, 5.955, 25.4], [1.162, 2.453, 25.4], [0.545, 2.699, 20.654], [6.411, 2.455, 25.4], [0.016, 4.204, 25.828], [2.457, 4.205, 25.768], [0.965, 1.085, 15.312], [4.077, 9.48, 20.316], [7.658, 2.457, 23.816], [3.864, 8.552, 16.208], [0.022, 7.288, 18.451], [2.458, 7.706, 25.771], [9.074, 7.703, 24.3], [3.825, 4.207, 24.296], [5.138, 4.328, 18.183], [0.98, 0.542, 21.944], [5.931, 1.056, 19.248], [7.584, 5.958, 21.762], [-0.314, 5.954, 24.013], [9.634, 9.427, 20.017], [6.94, 3.521, 16.13], [3.358, 5.892, 19.984], [-0.314, 2.454, 24.015], [3.788, 0.56, 18.981], [6.101, 2.526, 21.484], [8.513, 1.123, 20.966], [0.018, 7.703, 25.825], [1.163, 9.452, 25.399], [9.074, 4.203, 24.301], [1.979, 10.583, 19.693], [7.708, 7.706, 25.775], [7.708, 0.704, 25.773], [6.417, 10.011, 21.402], [2.378, 6.213, 21.64], [3.826, 0.707, 24.297], [-0.486, 7.551, 20.404], [4.937, 9.456, 24.009], [7.684, 1.075, 17.203], [7.658, 5.958, 23.815], [7.15, 6.046, 16.997], [6.205, 7.555, 22.35], [1.843, 5.518, 14.98], [8.65, 5.978, 20.035], [8.798, 4.318, 22.085], [3.064, 1.623, 17.112], [9.54, 9.452, 16.235], [3.161, 2.482, 14.384], [5.554, 5.533, 16.951], [4.565, 6.931, 17.325], [4.358, 9.846, 17.545], [0.288, 6.327, 15.339], [5.965, 5.087, 21.012], [1.916, 8.593, 16.563], [5.568, 8.588, 21.11], [9.999, 3.678, 17.206], [5.499, 8.253, 13.514], [1.797, 4.707, 13.52], [6.212, 7.895, 19.726], [9.769, 3.051, 16.14], [7.08, 1.867, 20.301], [6.953, 1.866, 15.814], [6.478, 8.865, 12.778], [5.383, 1.332, 15.472], [3.02, 6.768, 14.937], [-0.296, 4.306, 18.268], [5.113, 5.078, 15.405], [3.74, 7.843, 22.111], [3.246, 4.186, 22.004], [-0.171, 1.174, 18.168], [8.132, 1.438, 14.632], [5.307, 8.444, 14.828], [2.694, 1.288, 15.445]]}, "run_times": ["melt and quench of 2 cells with the learned potential PET-MAD, 64 runs (176 atoms): 3,810 to 7,221 s each on 4 vCPUs (AMD EPYC).", "r²SCAN relaxation, 127 runs (176 atoms): 197 to 989 s each on 16 vCPUs (AMD EPYC, Intel Xeon).", "HSE06 single point, 3 runs (176 atoms): 1,290 to 1,454 s each on 16 vCPUs (AMD EPYC, Intel Xeon)."]}